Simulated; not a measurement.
{"property": "hyperfine couplings of a paramagnetic defect, as ESR and ENDOR would see them", "host": "β-Si₃N₄", "formula": "Si3N4", "defect": "Ge on a site of Si next to an interstitial H", "symbol": "Ge_Si–H_i", "charge": 0, "spin_S": "1/2", "method": "Every coupling is calculated by DFT, and not measured, in the plane-wave PAW program VASP 6.6.1 (a patched build), with the tensors as in Szász, Hornos, Marsman and Gali (Phys. Rev. B 88, 075202). Each is under its method's name: the screened hybrid HSE06; DD-PBE0, an unscreened hybrid with a share of 1/ε∞ = 0.248 of exact exchange (with ε∞ from r²SCAN in our DFT code); the meta-GGA r²SCAN; or the GGA PBEsol. With less exact exchange a trapped carrier tends to spread further. The cell has 168 sites, on r²SCAN's lattice from our DFT code, with the Γ point alone, a cutoff of 400 eV and the PAW files Ge_d_GW, H, N and Si_GW. The starting structure and the spin came from an earlier search over sites, shapes and spins, in r²SCAN and HSE06 in our DFT code. HSE06 relaxed it at that spin, aiming at forces under 0.05 eV/Å. Each method was then made self-consistent at that one structure and spin, from HSE06's orbitals. The contact term includes VASP's perturbative term for the core's polarisation at N, which VASP finds with a GGA's potential in every method. It leaves out the frozen core's polarisation at Ge and Si. The calculation is scalar-relativistic, with no spin–orbit coupling, and so has no g shift and no orbital term. It has no vibrations either. Nuclear spins, moments and abundances are from EasySpin's table, after Stone (IAEA INDC(NDS)-0658 and 0650).", "lab_check": "For nuclei other than transition-metal guests' own, the method passed its check against 73 measured couplings of 45 centres: HSE06's median error in a coupling's size was 7%, with 65 within 30%. DD-PBE0's was 7%, r²SCAN's 10% and PBEsol's 19%. HSE06's median error in 16 measured quadrupole couplings' sizes was 8%, and 58 of 71 centres had the point group of their source's model. Signs weren't checked, and many of the measured values were read from abstracts or from others' tables. Another 8 measured centres have no finished calculation.", "known_error": "In tests in HSE06 on a few centres, the largest coupling of the atom with the most spin changed by up to 7% in a cell twice as large (5 centres, in SiC, AlN, Si₃N₄ and HfO₂), by up to 3% with a higher cutoff and finer grids (9 centres), and by under 1% when relaxed further (10). In the first two of those tests, weaker couplings changed by up to 11% and 6%. All of those were at the Γ point. For five more centres in smaller cells of InGaZnO₄, In₂O₃ and ZnO, three of them at a mean-value point, the higher cutoff and finer grids changed none by over 4%. In narrower gaps the spin reaches further, and the errors are larger: for Se⁺ in Si, in PBEsol, 512 sites on a mesh changed the nearest Si's coupling by about 20%, and a weaker one by over a factor of two. Each PAW file was tested on a few small radicals or free ions, against all-electron X2C in PySCF in the same functional, with the coupling's operator by our own code. Each isotope below has VASP's error in a for the worst test with s-like spin, and for the worst with pure p or d spin, whose a comes from polarisation alone, where there was such a test. Those errors are percentages of the all-electron HSE06 value, and a positive one lies on the side away from zero. With p or d spin, much of r²SCAN's and PBEsol's difference from HSE06 in a is this error in the core's treatment, so b and the atoms' spins compare the functionals more fairly. The field gradients weren't tested in that way. Quadrupole couplings of B, Zn, Ga, Ge and In may be somewhat off. Searching 61 defects again, with three times the random moves, found a lower state at 7 of their 183 stable charges (4%).", "definitions": "Couplings are for H = S·A·I, with the state's whole spin S, and include the sign of the isotope's magnetic moment. The isotropic part a is the contact term. The axial part b is half of the dipolar principal value of largest size, so an axial tensor has a + 2b along its axis and a − b across it. At g = 2, 28.0 MHz splits a line by 1 mT. Vzz is the electric field gradient's principal value of largest size, and η is |Vxx − Vyy|/|Vzz|. In the methods other than HSE06, b and Vzz are from the principal values whose axes lie nearest to HSE06's. An atom's spin is the net spin, in electrons, of all the space that is nearer to it than to any other atom, so a vacancy's is shared among its neighbours. The parts by angular momentum are those within its PAW sphere, which misses much of a diffuse orbital and can take in some of a neighbour's. Places are in Å from the defect's middle. They and the axes are in the Cartesian frame of the primitive cell below. A small v is a vacancy.", "notes": ["In the search this charge was never the lowest, at any Fermi level in the gap, so it would be seen only out of equilibrium, as after light or irradiation."], "structure_in_HSE06": {"in_words": "One H lies between the sites, with 1 N at 1.00 Å. One Ge lies between the sites, with 3 N at 1.85 to 1.88 Å and 1 H at 2.36 Å. A 4-fold site of Si is empty, 0.92 Å from the H and 1.44 Å from the Ge. Those two atoms are 2.36 Å apart.", "atoms_as_element_x_y_z_spin": ["H 0.04 1.09 -0.02 0.00", "Ge -0.01 -1.27 0.01 0.52", "N 0.20 2.08 0.01 0.00", "N -0.85 -0.49 -1.49 0.08", "N -0.85 -0.49 1.50 0.08", "N 1.69 -0.53 0.01 0.14", "Si -1.23 2.99 0.01 0.00", "Si 1.80 2.61 0.01 0.00"]}, "spin_on_all_atoms_by_element": {"HSE06": {"Ge": 0.52, "H": 0.0, "N": 0.46, "Si": 0.02}, "DD-PBE0": {"Ge": 0.52, "H": 0.0, "N": 0.46, "Si": 0.02}, "r²SCAN": {"Ge": 0.5, "H": 0.0, "N": 0.48, "Si": 0.02}, "PBEsol": {"Ge": 0.47, "H": 0.0, "N": 0.49, "Si": 0.04}}, "isotopes": {"⁷³Ge": {"I": "9/2", "γ/2π_MHz/T": -1.49, "Q_barn": -0.19, "natural_abundance_percent": 7.73, "tests_on_radicals": {"with s-like spin": {"all_electron_a_in_HSE06_MHz": -209, "VASP's_error_percent": {"HSE06": -3, "r²SCAN": -4, "PBEsol": 0}}, "with pure p spin": {"all_electron_a_in_HSE06_MHz": -60.2, "VASP's_error_percent": {"HSE06": -12, "r²SCAN": -18, "PBEsol": 1}}, "VASP's_error_in_b_in_HSE06_percent": -1}}, "¹H": {"I": "1/2", "γ/2π_MHz/T": 42.577, "natural_abundance_percent": 99.9885, "tests_on_radicals": {"with s-like spin": {"all_electron_a_in_HSE06_MHz": 1440, "VASP's_error_percent": {"HSE06": 0, "r²SCAN": 1, "PBEsol": 0}}}}, "¹⁴N": {"I": "1", "γ/2π_MHz/T": 3.078, "Q_barn": 0.02044, "natural_abundance_percent": 99.632, "tests_on_radicals": {"with s-like spin": {"all_electron_a_in_HSE06_MHz": 127, "VASP's_error_percent": {"HSE06": 2, "r²SCAN": 13, "PBEsol": 5}}, "with pure p spin": {"all_electron_a_in_HSE06_MHz": 26.2, "VASP's_error_percent": {"HSE06": 6, "r²SCAN": 67, "PBEsol": 22}}, "VASP's_error_in_b_in_HSE06_percent": 3}}, "²⁹Si": {"I": "1/2", "γ/2π_MHz/T": -8.465, "natural_abundance_percent": 4.6832, "tests_on_radicals": {"with s-like spin": {"all_electron_a_in_HSE06_MHz": -416, "VASP's_error_percent": {"HSE06": 1, "r²SCAN": -5, "PBEsol": 2}}, "with pure p spin": {"all_electron_a_in_HSE06_MHz": -145, "VASP's_error_percent": {"HSE06": 3, "r²SCAN": -15, "PBEsol": 8}}, "VASP's_error_in_b_in_HSE06_percent": -1}}}, "about_the_shells": "No symmetry was imposed on the runs. The approximate point group has those of the crystal's operations that keep the nearby atoms within 0.07 Å (0.2 Å in a flexible network, if its bonds match), and the main spins and their couplings within 15%, in HSE06 or on a mesh if one was run. Spins and tensors are averaged over it, since the supercell and its k-point often have less symmetry than the defect. Where they split like nuclei by more than that, the group found is too low. A shell is the nuclei of one element that lie about as far from the defect's middle and whose principal values match within about 5% of the largest, by symmetry or by chance. Its values are their mean, and its place, neighbours and axis are those of one of them. Only the defect's own atoms, those with the most spin and the most strongly coupled are given, and none that lies nearly as close to the defect's image in the next cell. The values are for one frozen structure, whose spin can be gathered on fewer atoms than ESR finds. A real centre that hops or tunnels between like distortions shows their average, and one on another of the host's sites may differ.", "approximate_point_group": "Cs", "shells": [{"nucleus": "⁷³Ge", "count": 1, "role": "the defect's own and the one with the most spin in HSE06", "place_Å": "-0.01 -1.27 0.01", "neighbours": "3 N at 1.85 to 1.88 Å", "spin_on_each_atom": {"HSE06": 0.517, "DD-PBE0": 0.515, "r²SCAN": 0.5, "PBEsol": 0.469}, "spin_in_its_sphere_in_HSE06": {"s": 0.157, "p": 0.185, "d": 0.007}, "isotropic_a_MHz": {"HSE06": -552, "DD-PBE0": -551, "r²SCAN": -542, "PBEsol": -527}, "axial_b_MHz": {"HSE06": -21.6, "DD-PBE0": -21.6, "r²SCAN": -20.8, "PBEsol": -18.4}, "principal_values_in_HSE06_MHz": [-595, -530, -530], "axis_of_b_in_HSE06": "0.01 1.00 0.00", "quadrupole_coupling_eQVzz/h_MHz": {"HSE06": 15.4, "DD-PBE0": 15.3, "r²SCAN": 17.3, "PBEsol": 13.9}, "η_in_HSE06": 0.25}, {"nucleus": "¹H", "count": 1, "role": "the defect's own", "place_Å": "0.04 1.09 -0.02", "from_the_nearest_atom_with_the_most_spin_Å": 2.36, "neighbours": "1 N at 1.00 Å", "spin_on_each_atom": {"HSE06": 0.001, "DD-PBE0": 0.001, "r²SCAN": 0.0, "PBEsol": 0.001}, "isotropic_a_MHz": {"HSE06": 0.24, "DD-PBE0": 0.23, "r²SCAN": 0.21, "PBEsol": 0.21}, "axial_b_MHz": {"HSE06": 1.58, "DD-PBE0": 1.58, "r²SCAN": 1.51, "PBEsol": 1.45}, "principal_values_in_HSE06_MHz": [3.4, -1.64, -1.04], "axis_of_b_in_HSE06": "-0.12 0.99 0.00"}, {"nucleus": "¹⁴N", "count": 1, "place_Å": "1.69 -0.53 0.01", "from_the_nearest_atom_with_the_most_spin_Å": 1.85, "neighbours": "2 Si at 1.72 Å and 1 Ge at 1.85 Å", "spin_on_each_atom": {"HSE06": 0.138, "DD-PBE0": 0.139, "r²SCAN": 0.143, "PBEsol": 0.14}, "spin_in_its_sphere_in_HSE06": {"s": 0.006, "p": 0.098}, "isotropic_a_MHz": {"HSE06": 11.1, "DD-PBE0": 11.0, "r²SCAN": 14.7, "PBEsol": 9.75}, "core's_part_of_a_in_HSE06_MHz": -7.72, "axial_b_MHz": {"HSE06": 7.94, "DD-PBE0": 7.97, "r²SCAN": 8.34, "PBEsol": 7.67}, "principal_values_in_HSE06_MHz": [27.0, 3.16, 3.14], "axis_of_b_in_HSE06": "0.60 0.80 0.00", "quadrupole_coupling_eQVzz/h_MHz": {"HSE06": -1.96, "DD-PBE0": -1.97, "r²SCAN": -1.92, "PBEsol": -1.79}, "η_in_HSE06": 0.35}, {"nucleus": "¹⁴N", "count": 2, "place_Å": "-0.85 -0.49 -1.49", "from_the_nearest_atom_with_the_most_spin_Å": 1.88, "neighbours": "2 Si at 1.72 to 1.73 Å and 1 Ge at 1.88 Å", "spin_on_each_atom": {"HSE06": 0.076, "DD-PBE0": 0.076, "r²SCAN": 0.078, "PBEsol": 0.08}, "spin_in_its_sphere_in_HSE06": {"s": 0.004, "p": 0.05}, "isotropic_a_MHz": {"HSE06": 10.5, "DD-PBE0": 10.5, "r²SCAN": 12.4, "PBEsol": 10.1}, "core's_part_of_a_in_HSE06_MHz": -3.82, "axial_b_MHz": {"HSE06": 4.19, "DD-PBE0": 4.22, "r²SCAN": 4.43, "PBEsol": 4.14}, "principal_values_in_HSE06_MHz": [18.9, 6.41, 6.26], "axis_of_b_in_HSE06": "-0.55 0.78 -0.30", "quadrupole_coupling_eQVzz/h_MHz": {"HSE06": -2.41, "DD-PBE0": -2.42, "r²SCAN": -2.34, "PBEsol": -2.22}, "η_in_HSE06": 0.66}, {"nucleus": "¹⁴N", "count": 1, "place_Å": "-2.26 -2.29 0.01", "from_the_nearest_atom_with_the_most_spin_Å": 2.47, "neighbours": "3 Si at 1.75 to 1.77 Å", "spin_on_each_atom": {"HSE06": 0.08, "DD-PBE0": 0.08, "r²SCAN": 0.083, "PBEsol": 0.084}, "spin_in_its_sphere_in_HSE06": {"s": 0.004, "p": 0.052}, "isotropic_a_MHz": {"HSE06": 8.01, "DD-PBE0": 7.97, "r²SCAN": 10.1, "PBEsol": 5.92}, "core's_part_of_a_in_HSE06_MHz": -4.13, "axial_b_MHz": {"HSE06": 4.32, "DD-PBE0": 4.34, "r²SCAN": 4.62, "PBEsol": 4.32}, "principal_values_in_HSE06_MHz": [16.7, 3.7, 3.69], "axis_of_b_in_HSE06": "1.00 0.05 0.00", "quadrupole_coupling_eQVzz/h_MHz": {"HSE06": -1.67, "DD-PBE0": -1.68, "r²SCAN": -1.62, "PBEsol": -1.51}, "η_in_HSE06": 0.3}, {"nucleus": "²⁹Si", "count": 2, "place_Å": "2.48 -0.97 -1.46", "from_the_nearest_atom_with_the_most_spin_Å": 2.91, "neighbours": "4 N at 1.71 to 1.74 Å", "spin_on_each_atom": {"HSE06": 0.001, "DD-PBE0": 0.001, "r²SCAN": 0.001, "PBEsol": 0.003}, "spin_in_its_sphere_in_HSE06": {"s": -0.001, "d": 0.001}, "isotropic_a_MHz": {"HSE06": 4.81, "DD-PBE0": 4.8, "r²SCAN": 5.02, "PBEsol": 4.25}, "axial_b_MHz": {"HSE06": -0.47, "DD-PBE0": -0.47, "r²SCAN": -0.5, "PBEsol": -0.48}, "principal_values_in_HSE06_MHz": [5.48, 5.07, 3.87], "axis_of_b_in_HSE06": "0.53 0.80 -0.27"}, {"nucleus": "¹⁴N", "count": 1, "place_Å": "1.21 -4.66 0.01", "from_the_nearest_atom_with_the_most_spin_Å": 3.61, "neighbours": "3 Si at 1.74 Å", "spin_on_each_atom": {"HSE06": 0.025, "DD-PBE0": 0.025, "r²SCAN": 0.026, "PBEsol": 0.026}, "spin_in_its_sphere_in_HSE06": {"s": 0.001, "p": 0.01}, "isotropic_a_MHz": {"HSE06": 1.8, "DD-PBE0": 1.79, "r²SCAN": 2.24, "PBEsol": 1.5}, "core's_part_of_a_in_HSE06_MHz": -0.82, "axial_b_MHz": {"HSE06": 0.96, "DD-PBE0": 0.97, "r²SCAN": 1.09, "PBEsol": 0.97}, "principal_values_in_HSE06_MHz": [3.73, 0.85, 0.83], "axis_of_b_in_HSE06": "-0.48 0.88 0.00", "quadrupole_coupling_eQVzz/h_MHz": {"HSE06": -2.34, "DD-PBE0": -2.34, "r²SCAN": -2.28, "PBEsol": -2.16}, "η_in_HSE06": 0.07}, {"nucleus": "²⁹Si", "count": 2, "place_Å": "-2.33 -1.36 1.51", "from_the_nearest_atom_with_the_most_spin_Å": 2.77, "neighbours": "4 N at 1.71 to 1.77 Å", "spin_on_each_atom": {"HSE06": 0.002, "DD-PBE0": 0.002, "r²SCAN": 0.002, "PBEsol": 0.004}, "spin_in_its_sphere_in_HSE06": {"d": 0.001}, "isotropic_a_MHz": {"HSE06": 1.4, "DD-PBE0": 1.4, "r²SCAN": 1.58, "PBEsol": 0.57}, "axial_b_MHz": {"HSE06": -1.06, "DD-PBE0": -1.06, "r²SCAN": -1.12, "PBEsol": -1.06}, "principal_values_in_HSE06_MHz": [2.6, 2.32, -0.73], "axis_of_b_in_HSE06": "0.82 -0.27 -0.51"}], "agreement_between_methods": {"about": "Each is against HSE06. The overlap is 1 − Σ|s − s′|/Σ(|s| + |s′|) over all atoms, and is 1 where their spins are the same. The counts and the mean are over the shells above that have a principal value of 5 MHz or more in HSE06, and the mean is of the changes' sizes, in the principal value whose axis lies nearest to that of HSE06's largest. DD-PBE0 has nearly HSE06's share of exact exchange in this host, so their agreement is little test.", "DD-PBE0": {"overlap_of_the_atoms'_spins": 1.0, "shells_with_the_same_sign_of_a": "5 of 5", "same_strongest_shell": true, "mean_change_in_the_largest_principal_value_percent": 0}, "r²SCAN": {"overlap_of_the_atoms'_spins": 0.98, "shells_with_the_same_sign_of_a": "5 of 5", "same_strongest_shell": true, "mean_change_in_the_largest_principal_value_percent": 10}, "PBEsol": {"overlap_of_the_atoms'_spins": 0.95, "shells_with_the_same_sign_of_a": "5 of 5", "same_strongest_shell": true, "mean_change_in_the_largest_principal_value_percent": 7}}, "host_crystal": {"space_group": "P6_3/m", "primitive_cell_Å": ["0.0000 0.0000 -2.9061", "3.8027 -6.5865 0.0000", "-7.6055 0.0000 0.0000"], "supercell_matrix": [[0, 2, 1], [0, 1, -1], [-4, -1, 0]], "nearest_image_Å": 13.2}, "run_times": ["a rough start in PBEsol or PBEsol+U, an HSE06 relaxation, and the couplings in HSE06 and then in the three other methods, in VASP (169 atoms): 4,118 s on 16 vCPUs (Intel Xeon)."]}